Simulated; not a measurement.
{"stack_from_the_bottom_up": "Pd3Si-terminated Pd2Si(0001) | about 7.5 O atoms per nm² | Pd3Si2-terminated Pd2Si(0001)", "subject": "The electrical resistance and the adhesion of a join that holds foreign atoms, such as an etch, a precursor or the air leaves, as at the floor of a via in a chip's wiring.", "series": ["Conductors on both sides of about 7.5 O atoms per nm² (what changes is the conductor)", "O between two crystals of Pd3Si-terminated Pd2Si(0001) (what changes is its amount)", "About 7.5 foreign atoms per nm² between two crystals of Pd3Si-terminated Pd2Si(0001) (what changes is their element)"], "method": {"structure": "Plane-wave PAW r²SCAN in our DFT code, at 0 K, with a smooth cutoff centred on 540 eV and no spin–orbit coupling. The slab has 215 atoms and 109 Å², with vacuum beyond it and a dipole correction. Its crystals share one plane lattice, at which each bulk was relaxed along the normal. Each lead's outer planes keep that bulk's spacing, and the upper ones move as one block. The rest was relaxed with 8 k-points in the plane and 0.2 eV of Gaussian smearing, without spin.", "search": "The learned potentials PET-MAD-XS and PET-MAD proposed forms, in 2,655 relaxations and short anneals. Those varied each crystal's translation and twin, the foreign atoms' places, those of a compound's unlike atoms, and the number of each lead's atoms at its face (by whole formula units), which come from or go to its bulk. The first, independent searches ended 0.00, 0.18, 0.32 and 0.55 J/m² over PET-MAD's lowest, and others went on from their forms, so a lower one may well exist. r²SCAN relaxed 13 forms, and the lowest that kept both leads' crystals whole is given. The faces, their orientation and the repeat were chosen, and the foreign atoms were kept at the join and from forming a gas's molecules, so their loss wasn't tried.", "resistance": "Landauer transmission at zero bias between two semi-infinite perfect crystals, from plane-wave PAW DFT in our DFT code, in r²SCAN, PBEsol and LAK (the meta-GGA of Lebeda, Aschebrock and Kümmel), all on one structure. The junction's potential comes from a slab of 377 atoms, with about 15 Å or more of each crystal, k-points that span 38 Å or more, a Gaussian smearing of 0.1 eV and no search for lower electronic states. Each crystal's potential comes from a bulk run of its own. The plane waves fade out smoothly around 540 eV in r²SCAN, 510 eV in PBEsol and 570 eV in LAK. The conductance per area, G, is averaged over the electrons' energies at 300 K, with the atoms at rest, and is summed over 52 inequivalent k-points in r²SCAN, on a fixed mesh of 10×10. With G₁ and G₂ the perfect crystals' ballistic conductances, the specific resistance is 1/G − (1/G₁ + 1/G₂)/2, a formula that takes the arriving electrons' directions to be randomised. 1 fΩ m² is 10⁻¹⁵ Ω m².", "adhesion": "The work of separation is the least that was found for a cut at the join, with the foreign atoms free to take any place on either face, so a fast crack may need more. The leads' atoms only relax after each such move, though that can rebuild a face. None comes from or goes to the bulk on parting, so the faces keep any vacancies of the join. The potentials relaxed 888 partings, and r²SCAN their best 6. Those came from two independent searches, whose works differed by 0.04 J/m² (2.1%). They tried other places for the foreign atoms only in cuts that ran among them or within about a plane of the nearest, though then from any depth, and only relaxed the other cuts. Each half keeps the stack's plane lattice, and was shaken and relaxed by r²SCAN, with no other search for reconstructions. The energies are single points with 16 k-points and 0.15 eV of smearing, extrapolated to none, each with a search for lower electronic states, which tries other magnetic orders in r²SCAN only. PBEsol and RPBE use r²SCAN's structures, scaled evenly to their own mean volume of the two leads."}, "checks_and_errors": {"resistance": "This method missed its lab check. On sharp joins of 27 pairs of elemental metals, the main method differed from the resistances measured in cold, mostly sputtered multilayers by a factor of 1.8 on average, with 16 too high, and several off by over threefold. A magnet counted by a quarter of the sum of its two spins' resistances. Without the 4 pairs that mix most in those samples the mean factor was 1.6. Where two pairs' measurements differ by over 75%, it ordered them rightly 83% of the time. Through a layer of h-BN it was many orders of magnitude under the one measurement, whose transferred sheet may not have been in clean contact. We found no usable measurement for a conducting liner, a residue or a compound's join. As a second code, SIESTA with TBtrans repeated 88 of our smaller junctions in PBEsol, on the same structures and by the same formula. Of those, 53 had a liner or residue, and 81 were drawn at random. It gave no result on 2 more. It hadn't finished 2 more. Our DFT code's whole resistance differed from SIESTA's by a median 1.9%, and by at most 17%.", "adhesion": "Works of adhesion missed our lab check, on 12 similar pairs, nearly all with Cu. Clean cells at 0 K differed from the measurements, most of which were made hot, by 99% of their size on average (10 too high).", "our_tests_of_these_stacks": "In 12 stacks, longer leads with refined k-points moved the resistance by under 4%, but by 9% through graphene. In eight, denser k-points moved the work by under 1%. The structure is far less sure. Nearly tied forms have differed twofold in resistance. In ten such joins a repeat of 1.6 to 2 times the area, with nearly the same amount, changed the resistance by a median 11% and by up to 33%. It changed the work by a median 11% and by up to 43%, except that the weakest join's doubled. Those changes include any misses of the searches. In 12 drawn at random, a search of twice the effort from another seed ended over 0.01 J/m² lower twice and higher twice, by up to 0.09 J/m² (about 4% of a typical work). ", "limits": "A join with foreign atoms is in the lowest form that was found with the conductors' faces free to rearrange, and not as a process would leave it. Leads of one conductor are aligned or twinned, so their clean join has no ordinary grain boundary and little or no resistance, whereas two conductors' has its own. The repeat is too small for wide islands. Semilocal functionals can make an oxide or a halide conduct too well."}, "layers_in_r²SCAN": {"lower Pd2Si": {"crystal": "Fe2P type", "surface_cells": 3, "principal_strains_in_the_plane_percent": [0.0, 0.0], "strain_along_the_normal_percent": 0.0}, "O": {"atoms": {"O": 8}, "atoms_per_nm2": 7.4, "range_of_their_heights_A": 3.96}, "upper Pd2Si": {"crystal": "Fe2P type", "surface_cells": 3, "principal_strains_in_the_plane_percent": [0.0, 0.0], "strain_along_the_normal_percent": 0.0, "least_angle_between_its_closest_rows_and_those_of_the_crystal_below_deg": 0, "orientation": "the lower lead's"}, "the_conductor's_atoms_at_the_join_beyond_two_perfect_faces": 18}, "resistance": {"by_method": {"r²SCAN": {"specific_resistance_fOhm_m2": 3.74, "conductance_per_fOhm_m2": 0.1711, "perfect_crystal's_ballistic_conductance_per_fOhm_m2": 0.476, "percent_of_channels_reflected": 64.0, "change_in_the_resistance_on_every_other_k_point_percent": -0.5}, "PBEsol": {"specific_resistance_fOhm_m2": 3.68, "conductance_per_fOhm_m2": 0.1726, "perfect_crystal's_ballistic_conductance_per_fOhm_m2": 0.473, "percent_of_channels_reflected": 63.5, "change_in_the_resistance_on_every_other_k_point_percent": 0.2}, "LAK": {"specific_resistance_fOhm_m2": 3.77, "conductance_per_fOhm_m2": 0.1707, "perfect_crystal's_ballistic_conductance_per_fOhm_m2": 0.479, "percent_of_channels_reflected": 64.4, "change_in_the_resistance_on_every_other_k_point_percent": -0.8}}, "range_across_methods_as_percent_of_their_mean": 2.5, "what_it_adds_to_a_via_of_10_by_10_nm_in_r²SCAN_ohm": 37.4}, "adhesion": {"the weakest cut": {"work_of_separation_J_m2": {"r²SCAN": 1.99, "PBEsol": 2.1, "RPBE": 1.3}, "O_atoms_on_each_half": {"lower": 0, "upper": 8}, "outer_layers_of_each_relaxed_half_ending_at_its_face": {"lower": "9 Pd + 3 Si / 9 Pd + 4 Si / 2 Si / 8 Pd + 2 Si", "upper": "9 Pd + 4 Si (over 0.8 Å) / 13 Pd + 9 Si + 3 O (over 2.6 Å) / 5 O"}, "work_functions_of_the_parted_faces_in_r²SCAN_eV": {"lower half": 4.59, "upper half": 5.53}}}, "other_low_forms": [{"r²SCAN_energy_over_the_given_form_J_m2": 0.044, "r²SCAN_specific_resistance_fOhm_m2": 3.65, "doubts": ["Some of these results are doubtful; see the notes after them."], "notes_on_the_results": {"doubts": ["In r²SCAN: a crystal's potential in the slab strays from its bulk's by over 0.15 eV somewhere, so the slab may be too short."]}}, {"r²SCAN_energy_over_the_given_form_J_m2": 0.066, "the_conductor's_atoms_at_the_join_beyond_two_perfect_faces": 21, "r²SCAN_specific_resistance_fOhm_m2": 3.51, "doubts": ["Some of these results are doubtful; see the notes after them."], "notes_on_the_results": {"doubts": ["In r²SCAN: a crystal's potential in the slab strays from its bulk's by over 0.15 eV somewhere, so the slab may be too short."]}}], "with_copper_for_comparison": {"Cu(111) | about 7.5 O atoms per nm² | Cu(111)": {"specific_resistance_fOhm_m2": {"r²SCAN": 1.27, "PBEsol": 1.19, "LAK": 1.32}, "work_of_separation_J_m2": {"r²SCAN": 1.55, "PBEsol": 1.49, "RPBE": 0.67}}}, "bonds_and_charges_in_r²SCAN": {"O": {"its_atoms": {"O": {"atoms": 8, "mean_bader_charge_e": -1.67}}, "their_neighbours": {"O-O": {"shortest_A": 2.49}, "O-Si": {"shortest_A": 1.6, "within_2.12_A": {"for_each_atom": 2.0, "mean_A": 1.65}}, "O-Pd": {"shortest_A": 2.47}}, "the_leads'_atoms_within_its_range_of_heights": {"Pd": {"atoms": 17, "mean_bader_charge_e": -0.35}, "Si": {"atoms": 10, "mean_bader_charge_e": 1.72}}, "the_leads'_atoms_that_it_touches_beyond_that_range": {"Si": {"atoms": 2, "mean_bader_charge_e": 1.37}}}, "the leads' deeper relaxed planes": {"lower Pd2Si": {"Pd": {"atoms": 27, "mean_bader_charge_e": -0.41}, "Si": {"atoms": 14, "mean_bader_charge_e": 0.83}}, "upper Pd2Si": {"Si": {"atoms": 12, "mean_bader_charge_e": 0.81}, "Pd": {"atoms": 27, "mean_bader_charge_e": -0.34}}}, "net_bader_charge_e_per_nm2": {"O": -12.3}}, "notes": ["From the bottom up, the repeat's layers of atoms around the O are 9 Pd + 3 Si / 9 Pd + 6 Si (over 1.1 Å) / 8 Pd + 2 Si + 1 O / 1 O / 13 Pd + 8 Si + 6 O (over 2.6 Å) / 9 Pd + 5 Si / 9 Pd + 3 Si, with 1.8, 1.8, 0.7, 2.0, 2.8 and 1.7 Å between their mean heights. The plane there that the fewest bonds between the leads' atoms cross has 46% as many as in the lower crystal, counting a bond as fading from 2.62 to 2.93 Å.", "On parting, 4 Si + 1 Pd of the leads moved by over 1 Å (up to 1.9), and the work includes whatever that rebuilding gains.", "In r²SCAN, PBEsol and LAK: a crystal's potential in the slab strays from its bulk's by over 0.15 eV somewhere, so the slab may be too short."], "structure": {"about": "The relaxed slab. Its first 39 atoms and its next 42 are perfect crystal, which the lower and the upper lead continue.", "cell_A": [[11.2092, 0.0, 0.0], [-5.6046, 9.7074, 0.0], [0.0, 0.0, 41.0]], "atoms_A": [["Pd", 7.473, 3.925, 10.001], ["Pd", 1.868, 0.689, 10.001], ["Pd", 1.868, 7.16, 10.001], ["Pd", 5.267, 7.745, 10.001], ["Pd", -0.338, 4.509, 10.001], ["Pd", 5.267, 1.274, 10.001], ["Pd", 9.679, 1.274, 10.001], ["Pd", -1.531, 7.745, 10.001], ["Pd", 4.074, 4.509, 10.001], ["Si", 7.473, 0.0, 10.001], ["Si", -3.736, 6.472, 10.001], ["Si", 1.868, 3.236, 10.001], ["Pd", 7.473, 1.713, 8.251], ["Pd", -3.736, 8.185, 8.251], ["Pd", 1.868, 4.949, 8.251], ["Pd", 3.352, 8.851, 8.251], ["Pd", -2.253, 5.615, 8.251], ["Pd", 3.352, 2.379, 8.251], ["Pd", 0.385, 2.379, 8.251], ["Pd", 0.385, 8.851, 8.251], ["Pd", 5.989, 5.615, 8.251], ["Si", -1.868, 3.236, 8.251], ["Si", 3.736, 0.0, 8.251], ["Si", 3.736, 6.472, 8.251], ["Si", 0.0, 0.0, 8.251], ["Si", 0.0, 6.472, 8.251], ["Si", 5.605, 3.236, 8.251], ["Pd", 7.473, 3.925, 6.5], ["Pd", 1.868, 0.689, 6.5], ["Pd", 1.868, 7.16, 6.5], ["Pd", 5.267, 7.745, 6.5], ["Pd", -0.338, 4.509, 6.5], ["Pd", 5.267, 1.274, 6.5], ["Pd", 9.679, 1.274, 6.5], ["Pd", -1.531, 7.745, 6.5], ["Pd", 4.074, 4.509, 6.5], ["Si", 7.473, 0.0, 6.5], ["Si", -3.736, 6.472, 6.5], ["Si", 1.868, 3.236, 6.5], ["Si", 2.005, 9.583, 29.466], ["Si", -3.599, 6.347, 29.466], ["Si", 2.005, 3.111, 29.466], ["Si", 5.742, 3.111, 29.466], ["Si", -5.468, 9.583, 29.466], ["Si", 0.137, 6.347, 29.466], ["Pd", 7.995, 2.255, 29.466], ["Pd", -3.215, 8.727, 29.466], ["Pd", 2.39, 5.491, 29.466], ["Pd", -0.248, 8.727, 29.466], ["Pd", 5.357, 5.491, 29.466], ["Pd", -0.248, 2.255, 29.466], ["Pd", 3.873, 1.589, 29.466], ["Pd", 3.873, 8.06, 29.466], ["Pd", -1.731, 4.824, 29.466], ["Si", -1.731, 9.583, 31.217], ["Si", 3.873, 6.347, 31.217], ["Si", -1.731, 3.111, 31.217], ["Pd", 6.079, 1.149, 31.217], ["Pd", 6.079, 7.621, 31.217], ["Pd", 0.475, 4.385, 31.217], ["Pd", 1.668, 7.621, 31.217], ["Pd", 7.272, 4.385, 31.217], ["Pd", 1.668, 1.149, 31.217], ["Pd", 3.873, 3.8, 31.217], ["Pd", 9.478, 0.564, 31.217], ["Pd", -1.731, 7.036, 31.217], ["Si", 2.005, 9.583, 32.967], ["Si", -3.599, 6.347, 32.967], ["Si", 2.005, 3.111, 32.967], ["Si", 5.742, 3.111, 32.967], ["Si", -5.468, 9.583, 32.967], ["Si", 0.137, 6.347, 32.967], ["Pd", 7.995, 2.255, 32.967], ["Pd", -3.215, 8.727, 32.967], ["Pd", 2.39, 5.491, 32.967], ["Pd", -0.248, 8.727, 32.967], ["Pd", 5.357, 5.491, 32.967], ["Pd", -0.248, 2.255, 32.967], ["Pd", 3.873, 1.589, 32.967], ["Pd", 3.873, 8.06, 32.967], ["Pd", -1.731, 4.824, 32.967], ["Pd", -2.342, 5.599, 18.746], ["Pd", 3.215, 8.697, 18.768], ["Pd", 1.462, 7.202, 16.949], ["Pd", 4.162, 6.752, 17.226], ["Pd", -1.437, 7.559, 16.905], ["Pd", 5.538, 1.453, 17.109], ["Pd", -0.245, 4.819, 16.871], ["Pd", 0.235, 8.882, 18.863], ["Pd", 7.344, 3.918, 17.081], ["Si", 1.854, 9.669, 17.109], ["Si", 7.38, 6.609, 17.211], ["Si", 1.055, 3.679, 19.628], ["Pd", 7.664, 1.743, 15.292], ["Pd", -3.739, 8.17, 15.203], ["Pd", 1.98, 4.924, 15.289], ["Pd", 3.302, 8.78, 15.235], ["Pd", -2.379, 5.518, 15.279], ["Pd", 3.46, 2.404, 15.215], ["Pd", 0.259, 2.436, 15.177], ["Pd", 0.22, 9.07, 15.252], ["Pd", 5.989, 5.687, 15.356], ["Si", -1.814, 3.224, 16.045], ["Si", 3.544, 0.066, 15.811], ["Si", 3.715, 6.447, 14.96], ["Si", 11.172, 0.044, 14.961], ["Si", -0.047, 6.496, 15.172], ["Si", 5.692, 3.241, 15.291], ["Pd", 7.293, 3.893, 13.479], ["Pd", 1.925, 0.72, 13.597], ["Pd", 1.671, 7.192, 13.572], ["Pd", 5.268, 7.731, 13.493], ["Pd", -0.281, 4.677, 13.506], ["Pd", 5.395, 1.504, 13.469], ["Pd", 9.691, 1.175, 13.402], ["Pd", -1.45, 7.568, 13.483], ["Pd", 4.147, 4.504, 13.491], ["Si", 7.431, 0.037, 13.53], ["Si", 7.458, 6.41, 13.523], ["Si", 1.892, 3.254, 13.594], ["Pd", 7.516, 1.703, 11.71], ["Pd", -3.716, 8.199, 11.797], ["Pd", 1.899, 4.953, 11.772], ["Pd", 3.317, 8.796, 11.761], ["Pd", -2.29, 5.57, 11.745], ["Pd", 3.337, 2.387, 11.76], ["Pd", 0.409, 2.407, 11.804], ["Pd", 0.356, 8.889, 11.768], ["Pd", 5.99, 5.641, 11.718], ["Si", -1.847, 3.234, 11.861], ["Si", 3.735, 0.023, 11.855], ["Si", 3.74, 6.456, 11.68], ["Si", 0.001, 0.007, 11.723], ["Si", -0.016, 6.47, 11.686], ["Si", 5.624, 3.237, 11.658], ["Si", 1.998, 9.572, 22.644], ["Si", -3.505, 6.345, 20.916], ["Si", 1.948, 3.122, 22.697], ["Si", 5.777, 3.124, 22.535], ["Si", -5.465, 9.5, 22.463], ["Si", 0.119, 6.412, 22.52], ["Pd", 8.036, 2.23, 22.556], ["Pd", -3.192, 8.585, 22.22], ["Pd", 2.435, 5.527, 22.442], ["Pd", -0.309, 8.858, 22.587], ["Pd", 5.614, 5.543, 22.379], ["Pd", -0.34, 2.216, 22.523], ["Pd", 3.824, 1.577, 22.519], ["Pd", 9.411, 0.422, 20.924], ["Pd", -1.251, 7.212, 20.635], ["Si", -1.867, 9.53, 24.187], ["Si", 3.975, 6.259, 24.152], ["Si", -1.739, 3.235, 24.179], ["Pd", 6.085, 1.216, 24.291], ["Pd", 6.079, 7.705, 24.248], ["Pd", 0.405, 4.483, 24.086], ["Pd", 1.577, 7.553, 24.264], ["Pd", 7.245, 4.315, 24.271], ["Pd", 1.575, 0.973, 24.085], ["Pd", 3.988, 3.827, 24.122], ["Pd", 9.43, 0.541, 24.315], ["Pd", -1.619, 7.016, 24.251], ["Si", 2.009, 9.588, 26.005], ["Si", -3.585, 6.338, 25.813], ["Si", 1.999, 3.11, 26.05], ["Si", 5.751, 3.108, 25.995], ["Si", -5.492, 9.563, 25.958], ["Si", 0.134, 6.373, 26.004], ["Pd", 8.03, 2.261, 26.014], ["Pd", -3.213, 8.707, 25.993], ["Pd", 2.4, 5.445, 25.93], ["Pd", -0.261, 8.785, 25.978], ["Pd", 5.367, 5.501, 25.979], ["Pd", -0.218, 2.282, 25.911], ["Pd", 3.817, 1.599, 25.919], ["Pd", 3.831, 8.006, 25.959], ["Pd", -1.72, 4.828, 25.987], ["Si", -1.741, 9.596, 27.712], ["Si", 3.865, 6.341, 27.709], ["Si", -1.711, 3.109, 27.716], ["Pd", 6.054, 1.188, 27.718], ["Pd", 6.068, 7.638, 27.724], ["Pd", 0.48, 4.385, 27.726], ["Pd", 1.646, 7.597, 27.712], ["Pd", 7.277, 4.409, 27.731], ["Pd", 1.648, 1.134, 27.722], ["Pd", 3.898, 3.795, 27.721], ["Pd", 9.526, 0.553, 27.705], ["Pd", -1.715, 7.035, 27.73], ["O", 2.843, 0.64, 19.662], ["Si", 9.411, 2.769, 20.48], ["Si", 1.988, 1.206, 18.433], ["O", 1.841, 2.828, 18.487], ["Pd", -1.777, 4.884, 22.249], ["Pd", 5.74, 7.771, 20.748], ["Pd", 6.006, 1.256, 20.793], ["Pd", 1.651, 7.855, 20.982], ["Si", 5.816, 3.049, 18.888], ["O", -4.417, 8.098, 17.746], ["Pd", 7.872, 1.724, 18.851], ["Pd", 3.83, 7.999, 22.64], ["O", 1.75, 3.234, 21.018], ["O", 1.179, 5.275, 19.379], ["Si", -1.549, 9.638, 20.5], ["Pd", 7.351, 3.953, 20.601], ["O", 0.465, 0.632, 18.565], ["Pd", 6.033, 5.591, 18.95], ["O", 2.684, 0.779, 17.063], ["O", -0.52, 3.306, 19.581], ["Si", 0.064, 6.431, 18.778], ["Pd", 9.836, 0.967, 16.943], ["Pd", 4.424, 4.074, 17.211], ["Si", 5.56, 8.747, 18.651], ["Pd", 4.424, 3.715, 20.627], ["Pd", 3.633, 6.265, 20.013]]}, "run_times": ["r²SCAN relaxation of a bulk crystal, in our DFT code (9 atoms): 15 s on 16 vCPUs (AMD EPYC).", "r²SCAN relaxation of the bulk crystals on their common plane lattice, in our DFT code (9 atoms): 73 s on 16 vCPUs (Intel Xeon).", "search for the stack's forms with the learned potentials PET-MAD-XS and PET-MAD, 7 runs (203 to 218 atoms): 2,429 to 11,992 s each on 16 vCPUs (AMD EPYC, Intel Xeon).", "r²SCAN relaxation of the stack, in our DFT code, 2 runs (215 to 218 atoms): 36 to 50 s each on one H100.", "r²SCAN single point of a strained bulk crystal, in our DFT code (9 atoms): 64 s on 16 vCPUs (AMD EPYC).", "r²SCAN relaxation of the stack, in our DFT code, 11 runs (197 to 218 atoms): 413 to 3,235 s each on 32 vCPUs (AMD EPYC, AMD EPYC 9755, Intel Xeon).", "r²SCAN single point, in our DFT code, 5 runs (91 to 218 atoms): 41 to 109 s each on one H100.", "search for the weakest cut with the learned potentials PET-MAD-XS and PET-MAD, 2 runs (215 atoms): 1,539 to 2,050 s each on 16 vCPUs (Intel Xeon).", "r²SCAN relaxation of one of the parted halves, in our DFT code, 6 runs (89 to 102 atoms): 270 to 704 s each on 16 vCPUs (AMD EPYC, AMD EPYC 9755, Intel Xeon 6975P-C, Intel Xeon Platinum 8488C).", "r²SCAN relaxation of one of the parted halves, in our DFT code, 2 runs (124 to 126 atoms): 18 to 19 s each on one H100.", "r²SCAN relaxation of one of the parted halves, in our DFT code, 4 runs (113 to 126 atoms): 278 to 1,169 s each on 32 vCPUs (AMD EPYC 9755, Intel Xeon).", "r²SCAN single point, in our DFT code, in which at least one calculation stopped for want of memory: 836 s on 16 vCPUs (AMD EPYC 9755).", "PBEsol relaxation of a bulk crystal, in our DFT code (9 atoms): 45 s on 16 vCPUs (Intel Xeon).", "PBEsol single point, in our DFT code (91 atoms): 982 s on 16 vCPUs (Intel Xeon).", "RPBE relaxation of a bulk crystal, in our DFT code (9 atoms): 29 s on 16 vCPUs (AMD EPYC).", "RPBE single point, in our DFT code, in which at least one calculation stopped for want of memory: 529 s on 16 vCPUs (Intel Xeon).", "RPBE single point, in our DFT code, 3 runs (91 to 215 atoms): 26 to 60 s each on one H100.", "PBEsol single point, in our DFT code, 2 runs (124 to 215 atoms): 35 to 62 s each on one H100.", "r²SCAN transmission in our DFT code, 3 runs (377 to 380 atoms): 215 to 224 s each on one H100.", "PBEsol transmission in our DFT code (377 atoms): 195 s on one H100.", "LAK transmission in our DFT code (377 atoms): 249 s on one H100."]}